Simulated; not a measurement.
{"formula": "La3Pt2ZnIn3", "space_group": "P-62m", "property": "optical response and colour of a metal", "method": {"name": "r²SCAN", "program": "dft", "known_error": "In our tests on 21 metals, its reflectance near 633 nm missed the measured one by 4 percentage points in the median, but by 19 to 28 in copper, TiN and AuAl₂, and in an earlier test by 38 in VN."}, "notes": ["The spectrum is that of independent particles, without local fields or spin–orbit coupling. The free electrons' damping isn't calculated, but taken as 0.1 eV. The transitions between bands are smeared by 0.1 eV, and their lifetimes, which would smooth peaks and dips, are left out.", "A reflectance is a flat surface's at normal incidence, and the colour is that of its mirror reflection in daylight. They and ε are means over polarisations. The film is free-standing and has that mean ε, and the sunlight is AM1.5G. The sphere is far smaller than the wavelength, and a value for a range is a mean over photon energy. The dip is the lowest clear local minimum from 390 to 750 nm, and its place is only rough.", "r²SCAN misplaces the f levels of La, so the transitions from or to them are unreliable.", "The lowest plasmon is taken as the first energy at which ε₁ rises through zero with an ε₂ under 2, or under 5 if that zero is sharp. The strongest peak of energy loss can lie far higher. Over 8 eV ε₁ often grazes zero, so the plasmon can be many eV wide, and another zero could have counted. Its energy hasn't been tested against measurement."], "structure": {"cell": {"a": 7.757, "c": 4.177}, "sites": [["La", "3f", 0.4201, 0, 0], ["Pt", "2d", "1/3", "2/3", 0.5], ["Zn", "1a", 0, 0, 0], ["In", "3g", 0.7556, 0, 0.5]], "relaxed_in": "r²SCAN", "starting_structure": "a guess, made by putting other elements into another crystal's structure, and relaxing or resizing it with learned potentials"}, "values": {"unscreened_plasma_energy_of_free_electrons_eV": 3.0, "least_unscreened_plasma_energy_over_polarisations_eV": 2.37, "polarisation_of_plasmon_and_onset": "along c", "lowest_plasmon_eV": 12.23, "interband_onset_eV": null, "reflectance_percent": {"450 nm": 48, "550 nm": 55, "633 nm": 60, "650 nm": 62}, "permittivity_at_633_nm": {"ε1": -6.6, "ε2": 18}, "dip_in_reflectance": {"wavelength_nm": 430, "reflectance_percent": 46}, "interband_ε2": {"0.5 eV": 51, "0.75 eV": 47, "1 eV": 40, "1.25 eV": 35, "1.5 eV": 36, "2 eV": 18, "3 eV": 12, "5 eV": 7.2}, "plasmonic_quality_−ε1/ε2_at_633_nm": 0.36, "colour_CIELAB": {"L*": 79, "a*": 1, "b*": 7, "C*": 7}, "sunlight_absorbed_by_an_opaque_piece_percent": 41, "daylight_through_a_10_nm_film_percent": 27, "width_of_hyperbolic_range_eV": 0.0, "absorption_of_a_small_sphere_in_water_um2_per_um3": {"400 to 700 nm": 17, "700 to 1350 nm": 4.1}, "mean_interband_ε2_from_800_to_2500_nm": 42}, "ground_state": {"method": "r²SCAN", "program": "dft", "energy_above_hull_meV_per_atom": 0, "magnetic_order": "none"}, "notes_on_the_results": {"notes": ["The free electrons' plasma energy is 3.00 eV (2.4 across c and 4.0 along c). The plasmon is given for light polarised along c, where the crystal conducts best. That polarisation's ε₁ first rises through zero at 0.61 eV, but with an ε₂ of 31 that is too damped to count as a plasmon. The lowest zero that is sharp, or has little loss, is the plasmon at 12.23 eV.", "For light polarised along c, the ε₂ of the transitions between bands is already over 1 at 0.3 eV, the lowest energy that is looked at, so no onset is given. A clear window, in which it stays under 1 just above the plasmon, is looked for only where the plasmon lies under 5 eV.", "At 633 nm, depending on the polarisation, it reflects 62% across c and 55% along c, a contrast of 7 points.", "The absorption of a small sphere of it in water has no strong, clear peak between 0.5 and 5 eV, but rises to 75 μm² per μm³ by 5 eV. The sphere's plasmon needs ε₁ near −3.5 and a small ε₂.", "From 2.73 eV to 3.74 eV, ε₁ is negative for one polarisation and positive for another, and that is the widest of several such stretches. But to count as hyperbolic it has to be larger in size than ε₂ in both, and no such range is 0.05 eV wide. Within that stretch it comes nearest at 3.04 eV, where ε is −2.7 + 13i across c and 5.7 + 9.7i along c."]}, "run_times": {"this_property": ["r²SCAN single point with independent-particle optics (9 atoms, 396 k-points, 169 bands, k·p interpolation between the k-points): 2.3 min on 4 vCPUs (AMD EPYC)."]}}